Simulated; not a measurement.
{"formula": "Al2S3", "space_group": "Cmc2_1", "property": "large polarons", "method": {"name": "r²SCAN+rVV10, by Fröhlich's model and Feynman's solution of it, from the band masses, the Born charges and the vibrations at Γ, with the response to a field in r²SCAN", "program": "dft", "known_error": "In our tests on six simple semiconductors and halides, the electrons' coupling lay within 20% of the value that follows from measurements in five (listed by Devreese, arXiv:cond-mat/0004497) and was half of it in CuCl (whose measured phonon we took from memory), and holes, edges of d or f bands and compounds of Pb, Bi or Po weren't tested."}, "notes": ["Masses are in electron masses, at the polar phonons' energy from each band edge, and α is the Fröhlich coupling. The model leaves out short-range forces, which can trap a carrier whatever its α.", "Here k is in the reciprocal vectors of the cell that is given.", "The remaining notes are on the crystal's structure and ground state.", "The gap in r²SCAN+rVV10 is typically 20 to 30% too narrow, by our tests."], "caution": "The crystal's structure or ground state is in some doubt; see the notes after the results.", "structure": {"cell": {"a": 3.592, "b": 18.601, "c": 5.858}, "sites": [["Al", "4a", 0, 0.1184, 0], ["Al", "4a", 0, 0.33, 0.0665], ["S", "4a", 0, 0.1134, 0.3766], ["S", "4a", 0, 0.2251, 0.8042], ["S", "4a", 0, 0.4322, 0.3374]], "relaxed_in": "r²SCAN+rVV10", "starting_structure": "a calculated one from the Alexandria database"}, "values": {"electron_frohlich_coupling": 1.02, "electron_polaron_binding_meV": 56, "electron_polaron_mass_m_e": 0.7, "hole_frohlich_coupling": 1.9, "hole_polaron_binding_meV": 107, "hole_polaron_mass_m_e": 2.3, "mean_longitudinal_polar_phonon_meV": 54}, "ground_state": {"method": "r²SCAN+rVV10", "program": "dft", "energy_above_hull_meV_per_atom": 15, "magnetic_order": "none"}, "notes_on_the_results": {"notes": ["ε∞ is 5.06 and ε₀ is 8.97, and 1/ε∞ − 1/ε₀, as a mean over directions, is 0.0841. The longitudinal polar modes that screen most lie between 38 and 68 meV.", "Electrons, at a point near k = (0.33, 1, 0): the conductivity mass is 0.58, and α uses ⟨√m⟩² = 0.58. Summed over the polar modes, α is 1.02, and with a mean phonon of 54 meV the length √(ħ/2mω) is 11.0 Å. The polaron is bound by 55.9 meV, and its mass is 0.70.", "Holes, at Γ: the conductivity mass is 1.3, and α uses ⟨√m⟩² = 1.9. Summed over the polar modes, α is 1.90, and with a mean phonon of 55 meV the length √(ħ/2mω) is 6.0 Å. The polaron is bound by 107 meV, and its mass is 2.3. With the band's anisotropy, the coupling adds to the polaron's mass, to first order, as α = 2.76 would in a round band. By direction and band, the masses run from about 0.37 to 4.6 or more, so one mass stands for them only roughly.", "Each band within 0.12 eV of an edge is calculated out to 0.4 Å⁻¹ from it, and interpolated smoothly between the calculated directions. The conductivity mass is from the carriers' mean squared speed in those bands, by Boltzmann's weights. Their kT is set to two fifths of the phonons' energy, so that a parabolic band's current would be carried at that energy.", "For the coupling and the range of masses, a band is taken as a parabola in each direction, which understates α and the polaron's mass where it flattens further out. Where it doesn't reach the phonons' energy, the parabola is fitted where it comes nearest to that, and is rough. In the coupling, a split-off band counts by its Boltzmann factor at 300 K, or is left out if it's over 0.04 eV away and flat in some direction. A polaron's mass is the conductivity mass times the factor that Feynman's whole solution gives for the ellipsoid that best fits its band.", "The remaining notes are on the crystal's structure and ground state.", "The crystal lies 15 meV per atom above another structure of this formula, one from the Materials Project in space group I4_1/amd."]}, "run_times": {"this_property": ["r²SCAN+rVV10 finite-difference Γ-point phonons with their ground state (10 atoms, 60 k-points): 17 s on 16 vCPUs (AMD EPYC).", "r²SCAN DFPT permittivity and Born charges with their ground state (10 atoms, 60 k-points, further k-points of its own for the field's response): 11 s on 16 vCPUs (Intel Xeon).", "r²SCAN+rVV10 single point with band energies (10 atoms, 60 k-points, bands at 99 k-points): 7 s on 16 vCPUs (Intel Xeon).", "r²SCAN+rVV10 single point with band energies, 2 runs (10 atoms, 60 k-points): 6 s (bands at 1 k-point) and 14 s (bands at 56 k-points) on 4 vCPUs (Intel Xeon).", "r²SCAN+rVV10 single point with band energies (10 atoms, 60 k-points, bands at 169 k-points): 23 s on 4 vCPUs (Intel Xeon).", "Together these used 12 vCPU-minutes."]}}